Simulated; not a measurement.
{"material": "amorphous Al₉₂Hf₈ oxynitride with 17% N", "family": "amorphous high-κ oxides", "design": {"base": "Al", "second": "Hf", "second_percent": 8, "third": null, "third_percent": 0, "fourth": null, "fourth_percent": 0, "nitrogen": 17}, "nominal_atomic_percent": {"Al": 38.03, "Hf": 3.31, "N": 9.97, "O": 48.69}, "method": "One cell of this glass, which learned potentials quenched from the melt and DFT then relaxed. One cell's values scatter about the glass's. Springs kept the hot anions from pairing. So fast a quench leaves more disorder than a real glass has, and the composition may really crystallise or unmix. VASP then calculated the cells in r²SCAN+rVV10 at one k-point, without spin. A cell counts as relaxed if no force is over 0.15 eV/Å. A learned potential proposes how the ions follow a strain or a field, and directions in which it slides are pinned. That can leave one cell's modulus a fifth too high. The moduli are Voigt's averages, an upper bound. Neighbours are counted within 1.32 times the cation's usual distance to its three nearest anions, and their means are over the cations. The mean bond length averages each kind of bond's median. The formation energy is from the elements' crystals and molecules, whose runs had their own cutoff and k-meshes, with no correction. The electrons' responses are plain r²SCAN's. The spectrum is of independent electrons on a finer mesh, with the empty bands raised by HSE06's shift. Tauc's line is fitted where α is 30,000 to 200,000 per cm, and no gap is given where it ends well below the cells' lowest transitions. The index is at 633 nm, from ε∞ in a finite field, with that spectrum's dispersion.", "check_against_measurements": {"summary": "Against measurements on dense films and bulk glasses of oxides and oxynitrides, this method's mean error, and its root-mean-square error in a change, were: density 1% low and 5% (45 cases); Young's modulus 18% low and 21% (29 cases); index 1% high and 3% (34 cases); dielectric constant κ 3% low and 37% (76 cases); Tauc gap 13% low and 23% (31 cases, and 1 with no value). Over amorphous materials of all sorts, they were 1% high and 2% for 50 bond lengths, and 1% high and 13% for 53 coordination numbers. No formation energy or thermal conductivity was compared.", "properties": {"density": {"bar": "met", "least_change_taken_as_resolved": "12%"}, "Young's modulus": {"bar": "missed, with an error in a change of 21% (23% among films), against a bar of 11% and 64% for predicting no change", "least_change_taken_as_resolved": "26%"}, "refractive index": {"bar": "missed, with an error in a change of 4.1% among films, against a bar of 3.5% and 19% for predicting no change", "least_change_taken_as_resolved": "7%"}, "dielectric constant κ": {"bar": "missed, with an error in a change of 37% (45% among films), against a bar of 15% and 90% for predicting no change", "least_change_taken_as_resolved": "57%"}, "Tauc gap": {"bar": "missed, with an error in a change of 23%, against a bar of 9% and 39% for predicting no change", "least_change_taken_as_resolved": "26%"}, "mean bond length": {"bar": "missed, with an error in a change of 2.7% among films, against a bar of 2% and 22% for predicting no change", "least_change_taken_as_resolved": "4%"}, "mean coordination number": {"bar": "missed, with an error in a change of 13% (15% among films), against a bar of 10% and 69% for predicting no change", "least_change_taken_as_resolved": "17%"}}}, "atoms_in_the_cell": {"Al": 38, "Hf": 3, "N": 10, "O": 48}, "density_g_per_cm3": 3.83, "youngs_modulus_gpa": 193.321, "mean_coordination": 4.634, "mean_bond_length_angstrom": 1.858, "formation_energy_ev_per_atom": -2.893, "static_dielectric_constant": 10.062, "refractive_index": 1.803, "tauc_gap_ev": 4.769, "bulk_modulus_gpa": 146.909, "shear_modulus_gpa": 75.476, "electronic_dielectric_constant": 3.182, "hse06_gap_between_levels_at_gamma_ev": 4.814, "failures": [], "structure_from_the_learned_potential": {"cubic_cell_side_angstrom": 10.238, "positions_angstrom": {"Al": [[6.255, 8.724, 4.624], [7.584, 2.935, 4.747], [0.095, 5.648, 1.218], [2.39, 1.232, 3.07], [7.681, 9.876, 2.421], [9.135, 0.607, 5.303], [2.492, 10.176, 9.982], [5.841, 0.795, 6.152], [4.654, 2.042, 8.477], [9.908, 9.888, 0.553], [0.873, 2.601, 1.232], [7.576, 5.492, 7.078], [5.309, 5.971, 4.512], [1.638, 9.144, 4.911], [3.793, 2.227, 0.941], [0.279, 6.176, 8.428], [2.016, 4.461, 6.668], [4.338, 8.405, 6.132], [4.032, 3.42, 4.885], [10.218, 9.445, 7.95], [2.405, 4.414, 9.827], [7.996, 5.236, 2.691], [5.958, 2.406, 2.72], [4.672, 5.611, 7.388], [7.613, 8.51, 6.791], [4.43, 7.577, 10.221], [9.126, 7.93, 3.962], [0.951, 2.982, 4.529], [2.271, 8.381, 2.099], [0.503, 2.151, 8.517], [3.209, 5.37, 2.165], [7.506, 2.905, 8.599], [8.398, 2.624, 1.457], [6.079, 7.09, 1.9], [4.391, 9.778, 2.943], [2.489, 8.087, 7.749], [9.618, 3.665, 6.534], [0.838, 6.192, 4.034]], "Hf": [[8.033, 7.643, 9.952], [2.288, 1.146, 6.472], [5.81, 4.719, 0.055]], "N": [[1.026, 4.763, 5.114], [4.624, 6.138, 1.278], [9.536, 6.328, 2.895], [2.754, 9.263, 6.353], [2.511, 9.644, 3.409], [5.972, 9.179, 6.554], [1.182, 2.862, 6.966], [7.645, 3.464, 2.965], [1.221, 0.435, 8.551], [2.688, 2.211, 4.679]], "O": [[1.856, 5.321, 8.266], [5.246, 3.256, 1.333], [5.29, 0.012, 4.435], [7.366, 5.965, 1.021], [1.803, 5.745, 0.671], [9.687, 6.413, 9.976], [8.667, 8.875, 1.388], [0.674, 0.307, 5.407], [1.184, 3.134, 9.764], [7.441, 1.263, 5.449], [3.793, 4.297, 6.489], [0.852, 2.201, 2.96], [8.962, 9.655, 6.724], [2.742, 3.686, 1.45], [3.226, 8.566, 9.269], [7.761, 7.191, 7.95], [0.748, 7.807, 7.876], [6.725, 4.533, 8.341], [7.132, 1.196, 2.003], [6.168, 8.083, 0.244], [9.424, 5.265, 7.434], [3.612, 6.967, 6.944], [0.481, 7.809, 4.758], [4.243, 1.463, 6.856], [7.473, 3.217, 0.066], [4.039, 4.903, 3.837], [9.832, 3.957, 1.4], [9.088, 2.555, 7.981], [4.068, 3.618, 9.279], [8.799, 9.743, 3.813], [5.962, 5.853, 6.18], [3.909, 8.741, 1.468], [4.878, 6.188, 9.029], [6.346, 8.736, 2.779], [9.661, 1.389, 0.845], [6.614, 6.144, 3.372], [2.192, 1.236, 1.136], [5.652, 2.812, 4.52], [7.949, 4.172, 5.923], [4.777, 7.663, 4.556], [9.112, 9.27, 9.302], [2.167, 6.737, 2.93], [3.987, 1.054, 9.754], [1.232, 9.089, 0.81], [9.518, 2.448, 5.085], [6.324, 1.79, 8.001], [7.772, 7.791, 5.12], [4.321, 1.298, 2.446]]}}, "structure_relaxed_by_dft": {"cubic_cell_side_angstrom": 10.229, "positions_angstrom": {"Al": [[6.252, 8.725, 4.618], [7.583, 2.933, 4.742], [0.096, 5.647, 1.22], [2.39, 1.233, 3.061], [7.673, 9.871, 2.411], [9.126, 0.612, 5.295], [2.497, 10.16, 9.979], [5.837, 0.793, 6.142], [4.662, 2.022, 8.48], [9.9, 9.88, 0.543], [0.876, 2.602, 1.23], [7.569, 5.491, 7.073], [5.309, 5.973, 4.508], [1.632, 9.141, 4.91], [3.79, 2.23, 0.933], [0.273, 6.173, 8.423], [2.01, 4.461, 6.661], [4.334, 8.403, 6.13], [4.033, 3.423, 4.881], [10.209, 9.437, 7.938], [2.405, 4.413, 9.814], [7.99, 5.228, 2.687], [5.95, 2.402, 2.72], [4.664, 5.612, 7.374], [7.61, 8.505, 6.786], [4.422, 7.56, 10.208], [9.115, 7.924, 3.948], [0.947, 2.978, 4.515], [2.272, 8.372, 2.103], [0.501, 2.148, 8.516], [3.209, 5.362, 2.165], [7.504, 2.901, 8.598], [8.389, 2.619, 1.459], [6.07, 7.088, 1.893], [4.395, 9.771, 2.932], [2.48, 8.07, 7.741], [9.613, 3.662, 6.531], [0.837, 6.188, 4.034]], "Hf": [[8.025, 7.638, 9.946], [2.291, 1.157, 6.455], [5.812, 4.716, 0.061]], "N": [[1.011, 4.754, 5.11], [4.619, 6.127, 1.276], [9.53, 6.328, 2.889], [2.746, 9.262, 6.357], [2.514, 9.637, 3.411], [5.964, 9.17, 6.549], [1.181, 2.864, 6.969], [7.639, 3.456, 2.964], [1.218, 0.43, 8.559], [2.686, 2.218, 4.668]], "O": [[1.847, 5.317, 8.261], [5.237, 3.256, 1.335], [5.296, 0.021, 4.421], [7.362, 5.957, 1.016], [1.805, 5.736, 0.673], [9.674, 6.403, 9.97], [8.661, 8.862, 1.383], [0.678, 0.321, 5.405], [1.19, 3.13, 9.757], [7.436, 1.264, 5.447], [3.788, 4.289, 6.489], [0.843, 2.188, 2.954], [8.956, 9.653, 6.714], [2.731, 3.676, 1.472], [3.22, 8.55, 9.259], [7.762, 7.183, 7.94], [0.74, 7.797, 7.863], [6.723, 4.53, 8.338], [7.122, 1.196, 1.996], [6.158, 8.067, 0.234], [9.417, 5.258, 7.43], [3.602, 6.962, 6.926], [0.478, 7.809, 4.75], [4.245, 1.46, 6.849], [7.466, 3.222, 0.072], [4.039, 4.904, 3.837], [9.826, 3.955, 1.404], [9.081, 2.55, 7.975], [4.047, 3.589, 9.291], [8.796, 9.742, 3.803], [5.96, 5.853, 6.177], [3.907, 8.736, 1.463], [4.855, 6.163, 9.02], [6.341, 8.725, 2.772], [9.65, 1.389, 0.838], [6.608, 6.138, 3.363], [2.192, 1.235, 1.13], [5.649, 2.81, 4.522], [7.939, 4.169, 5.922], [4.774, 7.662, 4.554], [9.105, 9.262, 9.289], [2.168, 6.73, 2.931], [3.994, 1.033, 9.751], [1.231, 9.08, 0.816], [9.509, 2.45, 5.082], [6.328, 1.78, 8.0], [7.766, 7.796, 5.112], [4.315, 1.302, 2.444]]}}, "run_times": ["melt and quench on the learned potential PET-MAD-S 1.6 (with VASP's single points, to correct its pressure), 6 runs (99 to 102 atoms): 3,243 to 6,287 s each on 4 vCPUs (AMD EPYC, Intel Xeon).", "r²SCAN+rVV10 relaxation in VASP, 6 runs (99 to 102 atoms): 286 to 529 s each on 16 vCPUs (AMD EPYC).", "r²SCAN response to a field in VASP, 4 runs (99 to 102 atoms): 831 to 1,233 s each on 16 vCPUs (AMD EPYC).", "r²SCAN+rVV10 force constants in VASP, 4 runs (99 to 102 atoms): 496 to 810 s each on 16 vCPUs (AMD EPYC).", "r²SCAN+rVV10 elastic constants in VASP, 6 runs (99 to 102 atoms): 523 to 1,472 s each on 16 vCPUs (AMD EPYC, Intel Xeon).", "HSE06 levels in VASP, 4 runs (99 to 102 atoms): 97 to 168 s each on 16 vCPUs (AMD EPYC, Intel Xeon).", "r²SCAN optical spectrum in VASP, 4 runs (99 to 102 atoms): 380 to 603 s each on 16 vCPUs (AMD EPYC)."]}